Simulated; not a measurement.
{"formula": "Ba2Ca3Bi4", "space_group": "P2_1/c", "property": "relaxed structure and formation energy", "method": {"name": "r²SCAN+rVV10", "program": "our DFT code", "known_error": "On compounds with a large volume per atom in our tests, it missed measured formation enthalpies by 0.06 eV per atom and volumes by 1.7% on average. Its competing phases and elements may have used one too. Put on one zero, their energies agreed within 0.13 meV per atom in nine of ten, but about one magnetic run in fifty ended in another state."}, "notes": ["A learned potential took the relaxation's first steps, and DFT finished it. No distortion of lower symmetry was looked for, except any that an order of spins or orbitals brings, so the crystal may be unstable against one.", "The values with spin–orbit coupling rest on a further run, with no atom moved. All the others leave it out. In our tests on six compounds, our DFT code and VASP differed by 0.01 eV per atom on average in the coupling's effect on the formation energy.", "The hull is built from a list of measured and predicted phases of these elements, in the same method. Most of those were relaxed by a learned potential and then loosely by DFT, which in a few left the potential's cell as it was.", "Without spin–orbit coupling, which lowers free atoms of Tl, Pb, Bi and Po, the cohesive energy is too high.", "A label such as Ca1 counts that element's sites, in the structure's order.", "The formation energy is relative to bcc Ba, fcc Ca and rhombohedral Bi.", "Our list of phases has no other structure of this formula, so none was compared.", "Its two gaps alone don't show whether spin–orbit coupling has inverted the bands.", "Without spin–orbit coupling, the gap in r²SCAN+rVV10 of a compound of Pb, Bi or Po can be far wider than the real one, as it is in PbTe and Bi₂Te₃.", "With spin–orbit coupling a gap in r²SCAN+rVV10 is usually too narrow, unless the bands are inverted, so it needn't be nearer the real one than the gap without."], "caution": "Some of these results are doubtful; see the notes after them.", "values": {"formation_energy_eV_per_atom": -1.124, "energy_above_hull_meV_per_atom": 0, "cohesive_energy_eV_per_atom": 3.49, "band_gap_eV": 0.43, "gap_is_direct": false, "least_direct_gap_eV": 0.58, "density_g_per_cm3": 6.38, "volume_Å3_per_atom": 35.6, "magnetic_order": "none", "formation_energy_with_spin_orbit_eV_per_atom": -1.11, "band_gap_with_spin_orbit_eV": 0.21, "least_direct_gap_with_spin_orbit_eV": 0.27, "dimensions_of_bonding": 3, "is_polar": false, "nearest_neighbours_Å": {"Ca–Bi": 3.09, "Bi–Bi": 3.17, "Ba–Bi": 3.43}, "neighbours": {"Ba": "7 Bi at 3.43 to 3.90 Å and 2 Ca at 3.95 and 4.05 Å", "Ca1": "6 Bi (2 at 3.22, 2 at 3.30 and 2 at 3.58 Å), 4 Ca (2 at 3.82 and 2 at 4.02 Å) and 2 Ba at 4.05 Å", "Ca2": "6 Bi at 3.09 to 3.58 Å, 1 Ca at 3.82 Å and 1 Ba at 3.95 Å", "Bi1": "5 Ca at 3.09 to 3.58 Å and 3 Ba (1 at 3.43, 1 at 3.74 and 1 at 3.79 Å)", "Bi2": "1 Bi at 3.17 Å, 4 Ca at 3.29 to 3.58 Å and 4 Ba at 3.71 to 3.90 Å"}, "lowest_mixture_of_other_formulas": [{"formula": "Ca5Bi4", "space_group": "Cmce", "share_of_atoms": 0.429, "formation_energy_eV_per_atom": -1.022, "structure_is_from": "our own calculations"}, {"formula": "Ba11Bi10", "space_group": "Immm", "share_of_atoms": 0.333, "formation_energy_eV_per_atom": -1.142, "structure_is_by_analogy": true}, {"formula": "BaCa2Bi2", "space_group": "P-3m1", "share_of_atoms": 0.238, "formation_energy_eV_per_atom": -1.133, "structure_is_by_analogy": true}], "energy_above_that_mixture_meV_per_atom": -35}, "structure": {"cell": {"a": 8.363, "b": 9.279, "c": 8.704, "beta": 108.44}, "sites": [["Ba", "4e", 0.305, 0.1789, 0.445], ["Ca", "2a", 0, 0, 0], ["Ca", "4e", 0.2331, 0.64, 0.2166], ["Bi", "4e", 0.0165, 0.6469, 0.8401], ["Bi", "4e", 0.4138, 0.5404, 0.6326]], "relaxed_in": "r²SCAN+rVV10", "before_relaxation": {"source": "a calculated one from the Alexandria database", "space_group": "P2_1/c", "cell": {"a": 8.451, "b": 9.412, "c": 8.812, "beta": 108.42}, "sites": [["Ba", "4e", 0.3045, 0.181, 0.4431], ["Ca", "2a", 0, 0, 0], ["Ca", "4e", 0.234, 0.6392, 0.2178], ["Bi", "4e", 0.0194, 0.6448, 0.8414], ["Bi", "4e", 0.4125, 0.541, 0.6328]]}}, "notes_on_the_results": {"notes": ["With a gap as narrow as this crystal's, r²SCAN+rVV10 can put the wrong valley lowest, as it does in Ge.", "The relaxed crystal is itself among the listed phases, one from Alexandria.", "No moments survive from a start with parallel spins.", "The band gap is indirect, from Γ to a point near k = (0.25, 0, −0.35). At their nearest, the two edges' k-points lie 0.28 Å⁻¹ apart. The least direct gap lies at the zone-boundary point k = (0.5, 0, 0). Here k is in the reciprocal axes of the conventional cell."]}, "run_times": {"relaxation_and_ground_state": ["The learned potential PET-MAD, first guess at the structure, which DFT may not use (18 atoms): 8 s on 4 vCPUs (Intel Xeon).", "Our DFT code, r²SCAN+rVV10 single point (18 atoms, 16 k-points, spin-polarised): 16 s on 16 vCPUs (AMD EPYC).", "Our DFT code, r²SCAN+rVV10 single point (18 atoms, 3×3×3 k-mesh): 17 s on 4 vCPUs (AMD EPYC).", "Our DFT code, r²SCAN+rVV10 relaxation, 2 runs (18 atoms): 18 s (60 k-points, 2 steps) and 27 s (36 k-points, 7 steps) on 16 vCPUs (AMD EPYC).", "Our DFT code, r²SCAN+rVV10 single point with band energies, 4 runs (18 atoms, 40 k-points): from 14 s (bands at 11 k-points) to 34 s (bands at 89 k-points) on 16 vCPUs (AMD EPYC), summing to 81 s.", "Our DFT code, r²SCAN+rVV10+SOC single point with band energies, 2 runs (18 atoms, 3×3×3 k-mesh): 35 s (bands at 13 k-points) and 37 s (with a search for the band edges over many further k-points) on 16 vCPUs (AMD EPYC).", "Together these used 59 vCPU-minutes."]}}